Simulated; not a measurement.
{"formula": "SrLa2Fe6Si6", "space_group": "I4/mmm", "property": "magnetic moments under pressure", "method": {"name": "r²SCAN, from cells of slightly less and more volume with the shape and atoms relaxed, at 0 K", "program": "dft", "known_error": "In our tests of r²SCAN on three strongly magnetic metals, the net moment's fall with pressure was within 12% of the measured one in two of them, but three times too small in YFe₂, and in 29 crystals whose d ln m/d ln V was 1 or more, another meta-GGA found no magnetic order in half, and typically differed by a factor of two in the rest."}, "notes": ["The remaining notes are on the crystal's structure and ground state.", "r²SCAN puts the magnetic metals Cr, Fe and Co too low in energy beside many of their compounds, so one that has been made can seem unstable, most of all where that element is among its competing phases.", "r²SCAN can give a metal moments that are too large, or that the real one lacks, and can choose the wrong order."], "caution": "Some of these results are doubtful; see the notes after them.", "values": {"log_moment_slope_with_log_volume": null, "hydrostatic_bulk_modulus_GPa": 76.9}, "structure": {"cell": {"a": 4.116, "c": 30.661}, "sites": [["Sr", "2a", 0, 0, 0], ["La", "4e", 0, 0, 0.3333], ["Fe", "4d", 0, 0.5, 0.25], ["Fe", "8g", 0, 0.5, 0.0856], ["Si", "4e", 0, 0, 0.1246], ["Si", "4e", 0, 0, 0.2106], ["Si", "4e", 0, 0, 0.4521]], "relaxed_in": "r²SCAN", "starting_structure": "a calculated one, made by putting other elements into a structure from the Materials Project or the Crystallography Open Database and relaxing it with the learned potential PET-OMat"}, "ground_state": {"method": "r²SCAN", "program": "dft", "energy_above_hull_meV_per_atom": 57, "magnetic_order": "antiferromagnetic"}, "notes_on_the_results": {"notes": ["With 2% less and more volume (steps of 0.02 in ln V), and the shape and atoms relaxed, in the same magnetic order, the pressure changes by +1.69 and −1.38 GPa, which is a bulk modulus of 76.9 GPa. Each 1% of volume changes a by 0.25% and c by 0.50%.", "The integral of the spin density's size, which is 1.12 μB per atom, changes by −1.90% when squeezed and by +1.07% when stretched. Those make no single slope, as where the spin state changes. The squeezed side alone gives a d ln m/d ln V of 0.95 and the stretched side 0.54, and neither counts as a result.", "Its elastic constants didn't settle whether the structure is mechanically stable, and these results are for it with its symmetry kept.", "The remaining notes are on the crystal's structure and ground state.", "In its magnetic order, a distortion strains the crystal by up to 1.5%, which is averaged out in the structure that is given."]}, "run_times": {"this_property": ["r²SCAN relaxation in a fixed cell, 8 runs (30 atoms, 243 k-points, spin-polarised): from 92 s (4 steps) to 6.0 min (5 steps) on 16 vCPUs, summing to 25 min."]}}